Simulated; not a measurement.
{"material": "amorphous Ga₀.₇Sc₀.₃O₁.₂₉N₀.₁₄ on Si", "family": "amorphous insulators on silicon, germanium and other cubic channels", "design": {"channel": "Si", "host": "Ga", "guest": "Sc", "share": 0.3, "nitrogen": 0.1}, "what": "one periodic stack of amorphous Ga₀.₇Sc₀.₃O₁.₂₉N₀.₁₄ and Si(001), with two interfaces", "formula": "Ga37Sc16N9O82Si88", "method": "A stack is periodic, with two abrupt interfaces on Si(001), and has no native oxide, interlayer, hydrogen or fixed charge. The insulator has just enough extra anions to take the electrons of the faces' cut bonds. The insulator was melted and quenched between the faces by the learned potential PET-MAD, with every mass set to 25 u, under restraints that keep the channel whole, its back bonds free of anions, the anions apart and the film unpolarised. Then r²SCAN relaxed it for up to about eight steps at one k-point, with the channel's inner planes held, and lined up the two sides by the potentials at their atoms. The insulator's edges are medians over 6 cells of the glass alone, which PET-MAD quenched and r²SCAN relaxed. They are from PBE0 with 1/ε∞ of exact exchange, in one snapshot of PET-MAD's zero-point and 300 K vibrations. The channel's edges are HSE06's at r²SCAN's lattice, with the valence edge raised as spin–orbit coupling raises r²SCAN's. The code is our DFT code, but for the channel's lattice and spin–orbit shift and the glass's ε∞, which are VASP's.", "check_against_measurements": {"summary": "This method failed its check, against internal photoemission from one group on 12 channels and photoemission from seven groups on silicon. Between channels, a change in the insulator's conduction edge over the channel's valence edge was 0.68 eV off (root mean square), where 0.5 was allowed and predicting no change gives 0.70. A change of insulator was 0.69 eV off for electrons, against 0.64, and 0.87 for holes, against 0.92. Without silica, both were about twice as far off as predicting no change. Against internal photoemission, the conduction edges of insulators other than silica lay 0.5 eV too low on silicon, on average, and 0.5 eV too high on germanium. Barriers for holes were 0.7 eV too high on average, and Al₂O₃'s and HfO₂'s on silicon 0.9 to 2.3 eV too high. Nine of the alloy channels weren't compared, SiGe among them. The channel's gap, which the barrier for electrons subtracts, is unchecked, as are the density, the permittivity and the bonds.", "properties": {}}, "caveats": ["The potential feels no long-range field, and it sets where the ions near the interface end up, and so the interface's dipole. Melting eight pairs again in r²SCAN moved their mean barriers by up to 0.7 eV, and the standard errors leave that out.", "A stack has a gap if r²SCAN gives it over 0.3 eV at its one k-point. The others are averaged in, and the mean is unsound if they are the majority.", "By our own rule, a cell is partly crystallised if its cations' strongest Bragg peak is over half a perfect crystal's. Glassy ones have 0.15 to 0.4 of it, and some lie between.", "The hybrid's gaps of these glasses can miss those of real films by about 2 eV either way. Silica's is 9.9 eV against a measured 8.9 (Afanas'ev and Stesmans, 2000)."], "this_stack": {"electron_barrier_ev": null, "hole_barrier_ev": null, "r2scan_gap_at_one_k_point_ev": 0.085}, "mean_of_all_stacks": {"electron_barrier_ev": null, "hole_barrier_ev": null, "percent_with_a_gap": 10.0}, "partly_crystallised": false, "strongest_bragg_peak_of_the_cations": 0.195, "mean_atom_of_the_channel_faces": {"bonds_to_insulator_anions": 2.0, "bonds_to_insulator_cations": 0.0, "bonds_along_the_face": 0.0, "share_with_under_four_bonds": 0.062}, "largest_force_left_ev_angstrom": 0.271, "quench_ps": 14.1, "structure_from_learned_potential": {"lattice_angstrom": [[10.88, 0.0, 0.0], [0.0, 10.88, 0.0], [0.0, 0.0, 31.185]], "sites_fractional": [["Si", 0.9866, 0.9765, 0.4389], ["Si", 0.2607, 0.2672, 0.4378], ["Si", 0.0192, 0.5075, 0.4318], ["Si", 0.2235, 0.7141, 0.4332], ["Si", 0.5224, 0.0118, 0.439], ["Si", 0.7136, 0.2358, 0.4559], ["Si", 0.4769, 0.466, 0.4304], ["Si", 0.7818, 0.7696, 0.4348], ["Si", 0.1282, 0.3697, 0.3893], ["Si", 0.3716, 0.1173, 0.3967], ["Si", 0.1226, 0.8703, 0.3929], ["Si", 0.3752, 0.6193, 0.3905], ["Si", 0.6318, 0.3623, 0.3955], ["Si", 0.8701, 0.1311, 0.4026], ["Si", 0.6317, 0.876, 0.3934], ["Si", 0.8766, 0.6217, 0.3912], ["Si", 0.9934, 0.2445, 0.3513], ["Si", 0.2491, 0.9979, 0.3505], ["Si", 1.0, 0.7474, 0.3479], ["Si", 0.2493, 0.4983, 0.3467], ["Si", 0.4986, 0.2441, 0.351], ["Si", 0.7539, 0.0072, 0.3514], ["Si", 0.5023, 0.7517, 0.35], ["Si", 0.747, 0.4959, 0.3502], ["Si", 0.125, 0.125, 0.3053], ["Si", 0.375, 0.375, 0.3053], ["Si", 0.125, 0.625, 0.3053], ["Si", 0.375, 0.875, 0.3053], ["Si", 0.625, 0.125, 0.3053], ["Si", 0.875, 0.375, 0.3053], ["Si", 0.625, 0.625, 0.3053], ["Si", 0.875, 0.875, 0.3053], ["Si", 0.0, 0.0, 0.2617], ["Si", 0.25, 0.25, 0.2617], ["Si", 0.0, 0.5, 0.2617], ["Si", 0.25, 0.75, 0.2617], ["Si", 0.5, 0.0, 0.2617], ["Si", 0.75, 0.25, 0.2617], ["Si", 0.5, 0.5, 0.2617], ["Si", 0.75, 0.75, 0.2617], ["Si", 0.125, 0.375, 0.218], ["Si", 0.375, 0.125, 0.218], ["Si", 0.125, 0.875, 0.218], ["Si", 0.375, 0.625, 0.218], ["Si", 0.625, 0.375, 0.218], ["Si", 0.875, 0.125, 0.218], ["Si", 0.625, 0.875, 0.218], ["Si", 0.875, 0.625, 0.218], ["Si", 0.0, 0.25, 0.1744], ["Si", 0.25, 0.0, 0.1744], ["Si", 0.0, 0.75, 0.1744], ["Si", 0.25, 0.5, 0.1744], ["Si", 0.5, 0.25, 0.1744], ["Si", 0.75, 0.0, 0.1744], ["Si", 0.5, 0.75, 0.1744], ["Si", 0.75, 0.5, 0.1744], ["Si", 0.125, 0.125, 0.1308], ["Si", 0.375, 0.375, 0.1308], ["Si", 0.125, 0.625, 0.1308], ["Si", 0.375, 0.875, 0.1308], ["Si", 0.625, 0.125, 0.1308], ["Si", 0.875, 0.375, 0.1308], ["Si", 0.625, 0.625, 0.1308], ["Si", 0.875, 0.875, 0.1308], ["Si", 0.9976, 0.0, 0.0869], ["Si", 0.2558, 0.2449, 0.0854], ["Si", 0.9985, 0.4978, 0.087], ["Si", 0.2452, 0.7576, 0.0869], ["Si", 0.4952, 0.0026, 0.084], ["Si", 0.7485, 0.2546, 0.087], ["Si", 0.5005, 0.4985, 0.0884], ["Si", 0.7495, 0.7529, 0.0858], ["Si", 0.1272, 0.3714, 0.0451], ["Si", 0.3677, 0.1207, 0.0346], ["Si", 0.1193, 0.8809, 0.0403], ["Si", 0.3791, 0.6308, 0.0485], ["Si", 0.6239, 0.3803, 0.0422], ["Si", 0.8766, 0.1312, 0.0453], ["Si", 0.6295, 0.8837, 0.0411], ["Si", 0.8672, 0.6169, 0.0425], ["Si", 0.0116, 0.2405, 0.0001], ["Si", 0.1972, 0.0276, 0.9886], ["Si", 0.0128, 0.7229, 0.0031], ["Si", 0.2397, 0.5203, 0.0074], ["Si", 0.524, 0.2394, 0.9977], ["Si", 0.7364, 0.0353, 0.9986], ["Si", 0.5159, 0.7356, 0.0037], ["Si", 0.7186, 0.5243, 0.9948], ["O", 0.9123, 0.6728, 0.6267], ["O", 0.597, 0.7625, 0.7538], ["Sc", 0.9432, 0.2208, 0.8234], ["O", 0.724, 0.6895, 0.4729], ["O", 0.5419, 0.9321, 0.5886], ["O", 0.0439, 0.2821, 0.5442], ["Ga", 0.7705, 0.3302, 0.6436], ["Ga", 0.7766, 0.9236, 0.6873], ["Ga", 0.1115, 0.4146, 0.5174], ["O", 0.7401, 0.4872, 0.9435], ["O", 0.4211, 0.4861, 0.6696], ["O", 0.4308, 0.9023, 0.7879], ["O", 0.7413, 0.5755, 0.5719], ["Ga", 0.4504, 0.4782, 0.8146], ["Sc", 0.8573, 0.1823, 0.7329], ["O", 0.7563, 0.7096, 0.8855], ["O", 0.2138, 0.0822, 0.5637], ["Ga", 0.9778, 0.4828, 0.754], ["O", 0.6363, 0.1437, 0.9876], ["Ga", 0.3885, 0.8971, 0.9284], ["O", 0.8484, 0.8166, 0.7867], ["N", 0.4943, 0.5286, 0.8784], ["Ga", 0.7276, 0.424, 0.8009], ["O", 0.2074, 0.4138, 0.7185], ["O", 0.1046, 0.2991, 0.8385], ["Ga", 0.4277, 0.7908, 0.6], ["N", 0.3565, 0.6295, 0.8052], ["O", 0.8132, 0.5452, 0.7673], ["Sc", 0.0085, 0.8951, 0.7555], ["O", 0.2483, 0.1461, 0.7737], ["Sc", 0.5659, 0.3827, 0.706], ["O", 0.9308, 0.0594, 0.7932], ["O", 0.2447, 0.5318, 0.8787], ["O", 0.2388, 0.0324, 0.8476], ["O", 0.0859, 0.8259, 0.5597], ["O", 0.7252, 0.2737, 0.6989], ["Ga", 0.6716, 0.5654, 0.892], ["O", 0.0883, 0.5491, 0.7944], ["Ga", 0.7923, 0.9597, 0.8086], ["N", 0.1003, 0.1377, 0.9761], ["Sc", 0.3398, 0.4865, 0.6072], ["O", 0.225, 0.1491, 0.6599], ["Ga", 0.4616, 0.0093, 0.5416], ["O", 0.9908, 0.4367, 0.4761], ["Ga", 0.6017, 0.5294, 0.6052], ["O", 0.75, 0.2524, 0.8], ["Sc", 0.6165, 0.0553, 0.6284], ["N", 0.4996, 0.4255, 0.5717], ["O", 0.4959, 0.1964, 0.8478], ["Sc", 0.0655, 0.3535, 0.6582], ["Ga", 0.0761, 0.0615, 0.6729], ["O", 0.0345, 0.7178, 0.7322], ["O", 0.5111, 0.6859, 0.5328], ["O", 0.7013, 0.2212, 0.6], ["O", 0.0727, 0.022, 0.4777], ["O", 0.8835, 0.2062, 0.8855], ["Ga", 0.4394, 0.516, 0.5227], ["N", 0.3021, 0.7086, 0.7244], ["Sc", 0.1485, 0.8983, 0.8792], ["Ga", 0.5474, 0.9492, 0.7412], ["Ga", 0.4178, 0.7999, 0.5015], ["O", 0.6153, 0.6317, 0.9878], ["Ga", 0.1167, 0.4657, 0.8461], ["O", 0.7956, 0.9906, 0.9537], ["O", 0.0094, 0.4821, 0.8939], ["O", 0.2277, 0.9483, 0.9435], ["Ga", 0.3855, 0.4251, 0.9163], ["O", 0.1986, 0.2496, 0.4851], ["Sc", 0.7369, 0.7574, 0.6169], ["Ga", 0.4369, 0.7372, 0.7694], ["Ga", 0.2797, 0.982, 0.7907], ["O", 0.7783, 0.8078, 0.5576], ["Ga", 0.8419, 0.0488, 0.9023], ["Ga", 0.303, 0.5473, 0.7039], ["Sc", 0.1175, 0.601, 0.9238], ["O", 0.9288, 0.3292, 0.9697], ["O", 0.5312, 0.5133, 0.4757], ["O", 0.9026, 0.0012, 0.7135], ["Ga", 0.2929, 0.2963, 0.7504], ["O", 0.0523, 0.9683, 0.6253], ["O", 0.3038, 0.6588, 0.5945], ["Ga", 0.949, 0.6633, 0.6843], ["O", 0.4872, 0.026, 0.9241], ["Ga", 0.0987, 0.1333, 0.5204], ["Ga", 0.1924, 0.9281, 0.5907], ["Ga", 0.2754, 0.8607, 0.6927], ["Sc", 0.9271, 0.9195, 0.5771], ["O", 0.9689, 0.7288, 0.953], ["Ga", 0.6888, 0.6924, 0.5279], ["O", 0.1151, 0.6178, 0.4467], ["N", 0.487, 0.9454, 0.4867], ["O", 0.9489, 0.3209, 0.7668], ["O", 0.6595, 0.0324, 0.778], ["Sc", 0.8652, 0.2436, 0.5566], ["O", 0.9541, 0.9304, 0.8844], ["O", 0.2848, 0.4925, 0.958], ["O", 0.932, 0.0772, 0.5491], ["O", 0.1597, 0.8501, 0.7957], ["O", 0.7977, 0.7466, 0.6973], ["N", 0.9136, 0.3749, 0.6142], ["Sc", 0.8711, 0.3745, 0.9132], ["O", 0.753, 0.4468, 0.8583], ["O", 0.4959, 0.3005, 0.9489], ["Ga", 0.5934, 0.2792, 0.5502], ["O", 0.7254, 0.0262, 0.8577], ["O", 0.2686, 0.4956, 0.5304], ["Sc", 0.2696, 0.2147, 0.8392], ["O", 0.6609, 0.4592, 0.6543], ["O", 0.3191, 0.2775, 0.8972], ["O", 0.9838, 0.4984, 0.6946], ["N", 0.6192, 0.9814, 0.6884], ["O", 0.6118, 0.1261, 0.452], ["O", 0.5596, 0.6918, 0.6208], ["O", 0.2153, 0.362, 0.6165], ["O", 0.7941, 0.9325, 0.6276], ["O", 0.3699, 0.3694, 0.446], ["Ga", 0.7559, 0.7047, 0.7552], ["O", 0.3059, 0.8773, 0.635], ["Sc", 0.1802, 0.6772, 0.5442], ["Ga", 0.3788, 0.1242, 0.6857], ["O", 0.3809, 0.9814, 0.7162], ["O", 0.4604, 0.158, 0.6361], ["Ga", 0.9075, 0.7665, 0.8976], ["O", 0.3413, 0.8697, 0.5527], ["N", 0.7245, 0.2745, 0.5094], ["O", 0.071, 0.7252, 0.8791], ["O", 0.5744, 0.4483, 0.773], ["O", 0.3192, 0.8027, 0.8843], ["O", 0.8821, 0.8718, 0.4529], ["Ga", 0.1853, 0.6853, 0.7752], ["Ga", 0.6346, 0.143, 0.8241], ["O", 0.1294, 0.6222, 0.9922], ["O", 0.4341, 0.2567, 0.7195], ["O", 0.9898, 0.2067, 0.6855], ["O", 0.1388, 0.9465, 0.7119], ["Ga", 0.3669, 0.6538, 0.8654], ["O", 0.4562, 0.1744, 0.5514], ["O", 0.2748, 0.7318, 0.4834], ["Sc", 0.3083, 0.2014, 0.6], ["Ga", 0.4584, 0.1766, 0.9061], ["Ga", 0.9126, 0.5339, 0.5896], ["O", 0.3324, 0.3634, 0.8031], ["O", 0.4404, 0.775, 0.9619], ["O", 0.0444, 0.5537, 0.5533]]}, "structure_after_r2scan": {"lattice_angstrom": [[10.88, 0.0, 0.0], [0.0, 10.88, 0.0], [0.0, 0.0, 31.185]], "sites_fractional": [["Si", 0.9892, 0.9768, 0.4389], ["Si", 0.2619, 0.2639, 0.4369], ["Si", 0.0234, 0.5115, 0.4317], ["Si", 0.2274, 0.7191, 0.4335], ["Si", 0.5282, 0.0142, 0.4394], ["Si", 0.7175, 0.2402, 0.4564], ["Si", 0.4779, 0.4672, 0.434], ["Si", 0.7843, 0.7692, 0.4346], ["Si", 0.1293, 0.3705, 0.3891], ["Si", 0.3747, 0.1162, 0.3958], ["Si", 0.1259, 0.8726, 0.3922], ["Si", 0.3792, 0.6211, 0.3919], ["Si", 0.6338, 0.3681, 0.396], ["Si", 0.8728, 0.1327, 0.4019], ["Si", 0.6334, 0.8762, 0.3932], ["Si", 0.8788, 0.622, 0.3906], ["Si", 0.9945, 0.2463, 0.351], ["Si", 0.2508, 0.9992, 0.3498], ["Si", 0.0016, 0.7492, 0.3483], ["Si", 0.2518, 0.5002, 0.3479], ["Si", 0.5009, 0.2466, 0.3518], ["Si", 0.7552, 0.0082, 0.3517], ["Si", 0.5034, 0.7524, 0.3501], ["Si", 0.7485, 0.4974, 0.35], ["Si", 0.125, 0.125, 0.3053], ["Si", 0.375, 0.375, 0.3053], ["Si", 0.125, 0.625, 0.3053], ["Si", 0.375, 0.875, 0.3053], ["Si", 0.625, 0.125, 0.3053], ["Si", 0.875, 0.375, 0.3053], ["Si", 0.625, 0.625, 0.3053], ["Si", 0.875, 0.875, 0.3053], ["Si", 0.0, 0.0, 0.2617], ["Si", 0.25, 0.25, 0.2617], ["Si", 0.0, 0.5, 0.2617], ["Si", 0.25, 0.75, 0.2617], ["Si", 0.5, 0.0, 0.2617], ["Si", 0.75, 0.25, 0.2617], ["Si", 0.5, 0.5, 0.2617], ["Si", 0.75, 0.75, 0.2617], ["Si", 0.125, 0.375, 0.218], ["Si", 0.375, 0.125, 0.218], ["Si", 0.125, 0.875, 0.218], ["Si", 0.375, 0.625, 0.218], ["Si", 0.625, 0.375, 0.218], ["Si", 0.875, 0.125, 0.218], ["Si", 0.625, 0.875, 0.218], ["Si", 0.875, 0.625, 0.218], ["Si", 0.0, 0.25, 0.1744], ["Si", 0.25, 0.0, 0.1744], ["Si", 0.0, 0.75, 0.1744], ["Si", 0.25, 0.5, 0.1744], ["Si", 0.5, 0.25, 0.1744], ["Si", 0.75, 0.0, 0.1744], ["Si", 0.5, 0.75, 0.1744], ["Si", 0.75, 0.5, 0.1744], ["Si", 0.125, 0.125, 0.1308], ["Si", 0.375, 0.375, 0.1308], ["Si", 0.125, 0.625, 0.1308], ["Si", 0.375, 0.875, 0.1308], ["Si", 0.625, 0.125, 0.1308], ["Si", 0.875, 0.375, 0.1308], ["Si", 0.625, 0.625, 0.1308], ["Si", 0.875, 0.875, 0.1308], ["Si", 0.9962, 0.0013, 0.0872], ["Si", 0.2552, 0.2457, 0.0856], ["Si", 0.9982, 0.4983, 0.0873], ["Si", 0.244, 0.7584, 0.0874], ["Si", 0.4946, 0.0035, 0.0841], ["Si", 0.7477, 0.2546, 0.0875], ["Si", 0.4994, 0.5, 0.0887], ["Si", 0.7486, 0.7532, 0.0861], ["Si", 0.1277, 0.3731, 0.0454], ["Si", 0.3661, 0.1207, 0.0345], ["Si", 0.1172, 0.8808, 0.0408], ["Si", 0.3781, 0.6329, 0.0489], ["Si", 0.6227, 0.3805, 0.043], ["Si", 0.8757, 0.1326, 0.0453], ["Si", 0.6288, 0.8843, 0.0412], ["Si", 0.866, 0.6169, 0.043], ["Si", 0.0113, 0.2432, 0.001], ["Si", 0.1944, 0.0273, 0.9901], ["Si", 0.0117, 0.7228, 0.0039], ["Si", 0.2396, 0.5225, 0.008], ["Si", 0.5233, 0.2392, 0.9988], ["Si", 0.7357, 0.0357, 0.9993], ["Si", 0.5149, 0.7365, 0.0041], ["Si", 0.7166, 0.5247, 0.9963], ["O", 0.9188, 0.6766, 0.6263], ["O", 0.6002, 0.7687, 0.7528], ["Sc", 0.9395, 0.2253, 0.8245], ["O", 0.7303, 0.6874, 0.4729], ["O", 0.5546, 0.934, 0.5908], ["O", 0.0478, 0.284, 0.5421], ["Ga", 0.7818, 0.3375, 0.6455], ["Ga", 0.7926, 0.9257, 0.6872], ["Ga", 0.1117, 0.42, 0.5174], ["O", 0.7399, 0.4879, 0.9451], ["O", 0.4297, 0.486, 0.6774], ["O", 0.4309, 0.907, 0.7869], ["O", 0.7459, 0.5746, 0.572], ["Ga", 0.4502, 0.4827, 0.815], ["Sc", 0.8701, 0.1885, 0.7314], ["O", 0.7565, 0.7109, 0.8873], ["O", 0.2185, 0.0851, 0.5645], ["Ga", 0.9802, 0.4884, 0.7551], ["O", 0.6362, 0.1447, 0.9883], ["Ga", 0.3849, 0.8995, 0.9301], ["O", 0.8488, 0.8257, 0.7846], ["N", 0.4955, 0.5316, 0.8799], ["Ga", 0.7298, 0.429, 0.8021], ["O", 0.1997, 0.4034, 0.7199], ["O", 0.1041, 0.3024, 0.8389], ["Ga", 0.4358, 0.7907, 0.5992], ["N", 0.3631, 0.6364, 0.8074], ["O", 0.8157, 0.5525, 0.7698], ["Sc", 0.0171, 0.8957, 0.7557], ["O", 0.2566, 0.1449, 0.7755], ["Sc", 0.5634, 0.3902, 0.707], ["O", 0.9306, 0.0669, 0.7924], ["O", 0.2458, 0.5363, 0.8794], ["O", 0.2382, 0.0364, 0.8502], ["O", 0.0975, 0.8275, 0.5599], ["O", 0.7359, 0.2742, 0.6989], ["Ga", 0.6714, 0.5668, 0.8935], ["O", 0.0927, 0.5544, 0.7952], ["Ga", 0.7933, 0.9671, 0.8077], ["N", 0.0974, 0.137, 0.9775], ["Sc", 0.3445, 0.4946, 0.6187], ["O", 0.2362, 0.1461, 0.6588], ["Ga", 0.4789, 0.0111, 0.5431], ["O", 0.9925, 0.4394, 0.475], ["Ga", 0.6073, 0.5292, 0.6061], ["O", 0.7485, 0.2577, 0.8034], ["Sc", 0.6275, 0.0625, 0.6301], ["N", 0.4995, 0.4275, 0.5745], ["O", 0.4946, 0.1968, 0.8499], ["Sc", 0.0857, 0.3645, 0.6614], ["Ga", 0.0853, 0.0633, 0.6743], ["O", 0.0367, 0.7229, 0.7321], ["O", 0.5201, 0.6913, 0.5313], ["O", 0.7099, 0.2275, 0.6002], ["O", 0.0714, 0.0215, 0.4782], ["O", 0.8843, 0.2094, 0.8874], ["Ga", 0.4322, 0.5245, 0.5287], ["N", 0.3065, 0.7115, 0.7273], ["Sc", 0.1472, 0.9, 0.8803], ["Ga", 0.5547, 0.9521, 0.7402], ["Ga", 0.4236, 0.8061, 0.5023], ["O", 0.6134, 0.6316, 0.9885], ["Ga", 0.1196, 0.4683, 0.8463], ["O", 0.7945, 0.9915, 0.9543], ["O", 0.0117, 0.4835, 0.8941], ["O", 0.224, 0.9473, 0.9451], ["Ga", 0.3857, 0.4295, 0.917], ["O", 0.205, 0.24, 0.4837], ["Sc", 0.7424, 0.761, 0.6174], ["Ga", 0.4396, 0.7409, 0.7686], ["Ga", 0.2818, 0.9828, 0.7944], ["O", 0.7867, 0.8077, 0.5575], ["Ga", 0.8429, 0.0512, 0.9032], ["Ga", 0.2673, 0.5603, 0.694], ["Sc", 0.1181, 0.6032, 0.9243], ["O", 0.9304, 0.3338, 0.9708], ["O", 0.5255, 0.5019, 0.4809], ["O", 0.9214, 0.0046, 0.7115], ["Ga", 0.2948, 0.2973, 0.7508], ["O", 0.0619, 0.9686, 0.6265], ["O", 0.3279, 0.6497, 0.5833], ["Ga", 0.9585, 0.664, 0.6837], ["O", 0.4804, 0.0304, 0.9268], ["Ga", 0.1037, 0.1325, 0.5214], ["Ga", 0.2011, 0.9301, 0.5917], ["Ga", 0.2832, 0.8575, 0.6939], ["Sc", 0.937, 0.9184, 0.5781], ["O", 0.9692, 0.7307, 0.9538], ["Ga", 0.6961, 0.6919, 0.5284], ["O", 0.1169, 0.6244, 0.4458], ["N", 0.5016, 0.948, 0.4873], ["O", 0.9448, 0.3285, 0.769], ["O", 0.6564, 0.0369, 0.7797], ["Sc", 0.8721, 0.2457, 0.5582], ["O", 0.9545, 0.9324, 0.8856], ["O", 0.2844, 0.4959, 0.9586], ["O", 0.9401, 0.0784, 0.5507], ["O", 0.1617, 0.8513, 0.7986], ["O", 0.8041, 0.7483, 0.6964], ["N", 0.9231, 0.3765, 0.6146], ["Sc", 0.8726, 0.3779, 0.9144], ["O", 0.7554, 0.4508, 0.8598], ["O", 0.4951, 0.3018, 0.9505], ["Ga", 0.5986, 0.2871, 0.5516], ["O", 0.7294, 0.0307, 0.8579], ["O", 0.2628, 0.5035, 0.5186], ["Sc", 0.2704, 0.2187, 0.8398], ["O", 0.6676, 0.4621, 0.6552], ["O", 0.3182, 0.2832, 0.898], ["O", 0.975, 0.4984, 0.6963], ["N", 0.6393, 0.9911, 0.6901], ["O", 0.6155, 0.1322, 0.4488], ["O", 0.5657, 0.6928, 0.6208], ["O", 0.2276, 0.3606, 0.6144], ["O", 0.8043, 0.9335, 0.6273], ["O", 0.3717, 0.3647, 0.441], ["Ga", 0.759, 0.7095, 0.7541], ["O", 0.3088, 0.8623, 0.6346], ["Sc", 0.1827, 0.6748, 0.5419], ["Ga", 0.3871, 0.1269, 0.6861], ["O", 0.4001, 0.976, 0.7102], ["O", 0.4714, 0.1622, 0.6369], ["Ga", 0.9075, 0.7687, 0.8987], ["O", 0.3549, 0.8803, 0.5532], ["N", 0.7292, 0.2739, 0.5097], ["O", 0.07, 0.7269, 0.8799], ["O", 0.577, 0.4537, 0.7749], ["O", 0.3174, 0.8058, 0.8858], ["O", 0.8847, 0.8719, 0.4517], ["Ga", 0.1968, 0.6873, 0.7771], ["Ga", 0.6335, 0.1464, 0.8255], ["O", 0.1282, 0.6228, 0.9932], ["O", 0.4393, 0.2546, 0.7218], ["O", 0.0055, 0.2132, 0.6865], ["O", 0.1524, 0.9511, 0.7138], ["Ga", 0.3697, 0.6583, 0.8672], ["O", 0.4669, 0.1756, 0.5515], ["O", 0.2775, 0.7469, 0.4826], ["Sc", 0.3193, 0.2045, 0.5996], ["Ga", 0.4543, 0.1801, 0.9077], ["Ga", 0.9181, 0.5352, 0.5909], ["O", 0.3332, 0.367, 0.8039], ["O", 0.4414, 0.7747, 0.9617], ["O", 0.0454, 0.5558, 0.5526]]}, "definitions": "The barrier for holes is the channel's valence edge less the insulator's, and that for electrons is the insulator's conduction edge less the channel's. By our own rule, the glass's valence edge passes over one filled level for every 20 anions, which in oxides usually puts it 0.2 to 0.7 eV under the highest, and with nitrogen can put it further. Its conduction edge passes over up to as many empty levels that are spread over fewer than ten atoms.", "notes_on_the_results": {"why_null": "Most of this design's stacks have no gap, so charge can cross their interfaces and pin the line-up. The mean barriers are left null, as are those of each stack with no gap."}, "run_times": ["r²SCAN and HSE06 on the channel's crystal in our DFT code (8 atoms): 26 s on 16 vCPUs (Intel Xeon).", "melt, quench and vibrations of the glass with PET-MAD, 6 runs (119 atoms): 2,604 to 2,888 s each on 4 vCPUs (AMD EPYC).", "r²SCAN relaxation of the glass in our DFT code, 6 runs (119 atoms): 227 to 955 s each on 16 vCPUs (AMD EPYC, Intel Xeon).", "levels of the glass in our DFT code, once with HSE06 and twice with dielectric-dependent PBE0, 6 runs (119 atoms): 336 to 1,006 s each on 16 vCPUs (AMD EPYC, Intel Xeon).", "melt and quench of the insulator on the channel with PET-MAD, 10 runs (232 atoms): 1,165 to 1,618 s each on 16 vCPUs (AMD EPYC).", "r²SCAN relaxation of the stack in our DFT code, 10 runs (232 atoms): 124 to 445 s each on 16 vCPUs (AMD EPYC, Intel Xeon)."]}